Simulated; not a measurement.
{"formula": "LiSbS2", "space_group": "C2/c", "property": "orbital make-up of the electronic states", "method": {"name": "r²SCAN, with Löwdin's projections of the states", "program": "our DFT code", "known_error": "In our tests on 61 crystals, our DFT code and VASP agreed within 0.05 eV on a centre and 1 point on a share nine times in ten, but another choice of orbitals often changes a share by 10 to 60% of itself, and typically moves a centre by 0.1 eV, or by 0.3 for an early metal's d and 0.7 for a metal's p."}, "notes": ["Our DFT code projects the states on free atoms' orbitals, made orthogonal by Löwdin's method, and our own script averages over energy, so counts and shares are approximate.", "A shell's centre is the mean energy of the middle 80% of its filled states, over all its element's atoms, and its marks are the means around their 10% and 90% points. Its count includes its share of the bonds, so a formally empty shell has one too.", "Energies are from the valence-band top, and states are counted down to −17 eV. A shell may have gaps between its marks, so its centre is a mean and needn't be a level. Weight in a distant band can pull a mark far out, and the centre too.", "The shares of the highest filled and the lowest empty state are means over any states that are degenerate with them. Those within 0.3 eV can differ, since a flatter band nearby can outweigh that state.", "The rest of the states lies in shells that aren't named, such as most elements' outer s, or in no orbital, as between the atoms. Most metals' empty p shells aren't projected on, so their neighbours' counts and shares take in part of that weight.", "These states are calculated without spin–orbit coupling, which would split Sb 5p.", "The remaining notes are on the crystal's structure and ground state.", "A real form can lie above another if it is made at high pressure or temperature. DFT can also misrank two forms, as r²SCAN puts rutile above anatase, and hcp Co above bcc."], "caution": "The crystal's structure or ground state is in some doubt; see the notes after the results.", "values": {"filled_shells": {"Sb 5s": {"electrons_per_atom": 1.8, "centre_eV": -8.88, "lower_mark_eV": -14.4, "upper_mark_eV": -1.8}, "Sb 5p": {"electrons_per_atom": 2.4, "centre_eV": null, "lower_mark_eV": null, "upper_mark_eV": -1.9}, "S 3p": {"electrons_per_atom": 4.8, "centre_eV": -3.2, "lower_mark_eV": -6.1, "upper_mark_eV": -1.5}}, "shares_within_0.3_eV_of_the_valence_band_top_percent": {"S 3p": 54, "Sb 5p": 24, "Sb 5s": 16, "the rest": 5}, "shares_within_0.3_eV_of_the_conduction_band_bottom_percent": {"Sb 5p": 57, "S 3p": 22, "Sb 5s": 7, "the rest": 14}, "shares_of_the_highest_filled_state_percent": {"S 3p": 56, "Sb 5p": 23, "Sb 5s": 17, "the rest": 5}, "shares_of_the_lowest_empty_state_percent": {"Sb 5p": 61, "S 3p": 20, "Sb 5s": 6, "the rest": 14}}, "structure": {"cell": {"a": 7.962, "b": 7.979, "c": 6.721, "beta": 126.03}, "sites": [["Li", "4e", 0, 0.1262, 0.25], ["Sb", "4e", 0, 0.6441, 0.25], ["S", "8f", 0.2288, 0.1531, 0.7422]], "relaxed_in": "r²SCAN", "starting_structure": "a calculated one from the Materials Project"}, "ground_state": {"method": "r²SCAN", "program": "our DFT code", "energy_above_hull_meV_per_atom": 15, "magnetic_order": "none"}, "notes_on_the_results": {"notes": ["Part of Sb 5p lies far down, among the s bands, which pull its lower mark down to −13.2 eV, and can pull its centre too, which comes out at −5.23 eV, so neither is given as a value.", "The remaining notes are on the crystal's structure and ground state.", "The crystal lies 15 meV per atom above another structure of this formula, one from our own calculations in space group Pnma.", "Without spin–orbit coupling, a narrow gap in r²SCAN of a compound of Sb, Te, Hg or Tl can be too wide as well as too narrow."]}, "run_times": {"this_property": ["Our DFT code, r²SCAN single point with density of states (8 atoms, 6×6×6 k-mesh, 1,210-point k-mesh for the density of states): 14 s on 16 vCPUs (AMD EPYC)."]}}